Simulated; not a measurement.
{"formula": "Sc2RuB6", "space_group": "Pbam", "property": "electric field gradients and quadrupole couplings", "method": {"name": "r²SCAN", "program": "dft", "known_error": "In our tests on 74 crystals, 83 quadrupole couplings of various elements lay typically 10% from the measured ones, and within 25% four times in five, though small ones can be far off."}, "notes": ["The gradients are for atoms at rest. Vzz is the tensor's principal value of largest size. A coupling is the size of eQVzz/h, for the isotope's tabulated quadrupole moment Q (Stone, IAEA, INDC(NDS)-0833, 2021). A site's number counts its element's sites in the structure's order."], "caution": "Some of these results are doubtful; see the notes after them.", "structure": {"cell": {"a": 8.848, "b": 11.155, "c": 3.477}, "sites": [["Sc", "4g", 0.056, 0.1269, 0], ["Sc", "4g", 0.1821, 0.4144, 0], ["Ru", "4g", 0.1385, 0.6797, 0], ["B", "4h", 0.0204, 0.2872, 0.5], ["B", "4h", 0.0535, 0.565, 0.5], ["B", "4h", 0.1028, 0.9718, 0.5], ["B", "4h", 0.1299, 0.8175, 0.5], ["B", "4h", 0.2065, 0.2359, 0.5], ["B", "4h", 0.2486, 0.0787, 0.5]], "relaxed_in": "r²SCAN", "starting_structure": "a calculated one from the Open Quantum Materials Database"}, "values": {"sites": {"Sc1": {"Vzz_1e21_V_per_m2": 1.12, "asymmetry": 0.64, "isotope": "45Sc", "quadrupole_coupling_size_MHz": 5.94, "highest_NQR_line_MHz": 1.22}, "Sc2": {"Vzz_1e21_V_per_m2": -1.1, "asymmetry": 0.59, "isotope": "45Sc", "quadrupole_coupling_size_MHz": 5.83, "highest_NQR_line_MHz": 1.2}, "Ru": {"Vzz_1e21_V_per_m2": -2.46, "asymmetry": 0.67, "isotope": "101Ru", "quadrupole_coupling_size_MHz": 27.4, "highest_NQR_line_MHz": 7.64}, "B1": {"Vzz_1e21_V_per_m2": -0.56, "asymmetry": 0.98, "isotope": "11B", "quadrupole_coupling_size_MHz": 0.545, "highest_NQR_line_MHz": 0.313}, "B2": {"Vzz_1e21_V_per_m2": -0.86, "asymmetry": 0.93, "Vzz_axis": "towards a neighbouring B", "isotope": "11B", "quadrupole_coupling_size_MHz": 0.844, "highest_NQR_line_MHz": 0.479}, "B3": {"Vzz_1e21_V_per_m2": -0.61, "asymmetry": 0.56, "Vzz_axis": "at 26° to its shortest bond (to B)", "isotope": "11B", "quadrupole_coupling_size_MHz": 0.597, "highest_NQR_line_MHz": 0.314}, "B4": {"Vzz_1e21_V_per_m2": 0.92, "asymmetry": 0.62, "Vzz_axis": "along c", "isotope": "11B", "quadrupole_coupling_size_MHz": 0.905, "highest_NQR_line_MHz": 0.48}, "B5": {"Vzz_1e21_V_per_m2": 0.77, "asymmetry": 0.85, "Vzz_axis": "along c", "isotope": "11B", "quadrupole_coupling_size_MHz": 0.758, "highest_NQR_line_MHz": 0.422}, "B6": {"Vzz_1e21_V_per_m2": 0.63, "asymmetry": 0.82, "Vzz_axis": "along c", "isotope": "11B", "quadrupole_coupling_size_MHz": 0.621, "highest_NQR_line_MHz": 0.343}}}, "ground_state": {"method": "r²SCAN", "program": "dft", "energy_above_hull_meV_per_atom": 0, "magnetic_order": "none"}, "notes_on_the_results": {"notes": ["By Löwdin's projections, B2's p orbital along the axis of Vzz holds 0.91 electrons, and the two across it 0.86 each on average; B4's p orbital along the axis of Vzz holds 0.86 electrons, and the two across it 0.88 each on average; B5's p orbital along the axis of Vzz holds 0.88 electrons, and the two across it 0.88 each on average. These counts move charge from anions to cations, so they compare only between sites with like neighbours, and to about 0.03 electron. In our tests an imbalance of under 0.2 electron followed the gradient poorly.", "At Sc1, Sc2 and Ru, a coarser mesh of k-points may change the gradient by up to a quarter, or by 0.04 × 10²¹ V/m² where it is small.", "Where the asymmetry is near 1, Vzz's sign and axis say little."]}, "run_times": {"this_property": ["r²SCAN single point with electric field gradients, 2 runs (36 atoms): 10 s (162 k-points) and 12 s (320 k-points) on 16 vCPUs (AMD EPYC).", "r²SCAN single point (36 atoms, 240 k-points): 26 s on 16 vCPUs (AMD EPYC).", "Together these used 13 vCPU-minutes."]}}